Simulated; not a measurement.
{"formula": "RbMnBr3", "space_group": "P6_3cm", "property": "orbital make-up of the electronic states", "method": {"name": "r²SCAN+U+rVV10 (U = 1.7 eV on Mn), with Löwdin's projections of the states", "program": "our DFT code", "known_error": "In our tests on eleven compounds of Cr to Ni, VASP's U, which acts on other orbitals than our DFT code's, gave the d states 1 to 9 points more of the valence edge, in one made the lowest empty state another band's, and moved the d states' centre up by up to 0.4 eV and the anion's p down by up to 0.6 in the five where those were compared, while another choice of orbitals often changes a share by 10 to 60% of itself."}, "notes": ["Our DFT code projects the states on free atoms' orbitals, made orthogonal by Löwdin's method, and our own script averages over energy, so counts and shares are approximate.", "A shell's centre is the mean energy of the middle 80% of its filled states, over all its element's atoms, and its marks are the means around their 10% and 90% points. Its count includes its share of the bonds, so a formally empty shell has one too.", "Energies are from the valence-band top, and states are counted down to −12 eV, or −17 for Rb 4p and Br 4p. A shell may have gaps between its marks, so its centre is a mean and needn't be a level. Weight in a distant band can pull a mark far out, and the centre too.", "The U lowers the filled states of the shell that it acts on and raises the empty ones, so these figures depend on its size.", "The shares of the highest filled and the lowest empty state are means over any states that are degenerate with them. Those within 0.3 eV can differ, since a flatter band nearby can outweigh that state.", "The rest of the states lies in shells that aren't named, such as most elements' outer s, or in no orbital, as between the atoms. At the lowest empty state it is so large that the named shells are a poor description. Most metals' empty p shells aren't projected on, so their neighbours' counts and shares take in part of that weight.", "These states are calculated without spin–orbit coupling, which would split Br 4p and Rb 4p.", "The remaining notes are on the crystal's structure and ground state.", "In our tests on five chlorides and bromides, the gap in r²SCAN with a U was up to 1.5 eV too narrow.", "r²SCAN+U+rVV10 can choose the wrong magnetic order, or give one to a crystal that really has none."], "values": {"filled_shells": {"Rb 4p": {"electrons_per_atom": 6.0, "centre_eV": -9.84, "lower_mark_eV": -9.9, "upper_mark_eV": -9.8}, "Mn 3d": {"electrons_per_atom": 5.2, "centre_eV": -3.16, "lower_mark_eV": -4.0, "upper_mark_eV": -1.0}, "Br 4p": {"electrons_per_atom": 5.6, "centre_eV": -1.9, "lower_mark_eV": -3.7, "upper_mark_eV": -0.6}}, "shares_within_0.3_eV_of_the_valence_band_top_percent": {"Br 4p": 76, "Mn 3d": 23, "the rest": 1}, "shares_within_0.3_eV_of_the_conduction_band_bottom_percent": {"Mn 3d": 89, "Br 4p": 3, "the rest": 8}, "shares_of_the_highest_filled_state_percent": {"Br 4p": 77, "Mn 3d": 22, "the rest": 1}, "shares_of_the_lowest_empty_state_percent": {"Mn 3d": 47, "Br 4p": 9, "the rest": 44}}, "structure": {"cell": {"a": 12.806, "c": 6.483}, "sites": [["Rb", "6c", 0.3354, 0, 0], ["Mn", "2a", 0, 0, 0.1787], ["Mn", "4b", "1/3", "2/3", 0.2949], ["Br", "6c", 0.1668, 0, 0.4264], ["Br", "12d", 0.1673, 0.499, 0.5464]], "relaxed_in": "r²SCAN+U+rVV10 (U = 1.7 eV on Mn)", "starting_structure": "a calculated one from the Open Quantum Materials Database"}, "ground_state": {"method": "r²SCAN+U+rVV10", "program": "our DFT code", "energy_above_hull_meV_per_atom": 0, "magnetic_order": "antiferromagnetic"}, "notes_on_the_results": {"notes": ["The highest energy at which Rb 4p holds most of the states is −9.77 eV, and the next band begins 5.15 eV above that."]}, "run_times": {"this_property": ["Our DFT code, r²SCAN+U+rVV10 single point with density of states (30 atoms, 36 k-points, 225-point k-mesh for the density of states, spin-polarised): 5.4 min on 16 vCPUs (AMD EPYC)."]}}